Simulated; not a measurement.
{"formula": "Sc3P", "space_group": "Pnma", "property": "orbital make-up of the electronic states", "method": {"name": "r²SCAN, with Löwdin's projections of the states", "program": "our DFT code", "known_error": "In our tests on 61 crystals, our DFT code and VASP agreed within 0.05 eV on a centre and 1 point on a share nine times in ten, but another choice of orbitals often changes a share by 10 to 60% of itself, and typically moves a centre by 0.1 eV, or by 0.3 for an early metal's d and 0.7 for a metal's p."}, "notes": ["Our DFT code projects the states on free atoms' orbitals, made orthogonal by Löwdin's method, and our own script averages over energy, so counts and shares are approximate.", "A shell's centre is the mean energy of the middle 80% of its filled states, over all its element's atoms, and its marks are the means around their 10% and 90% points. Its count includes its share of the bonds, so a formally empty shell has one too.", "Energies are from the Fermi level, and states are counted down to −17 eV. A shell may have gaps between its marks, so its centre is a mean and needn't be a level. Weight in a distant band can pull a mark far out, and the centre too.", "Densities of states are of both spins, and are converged to about 5%, except beside narrow peaks and in dips. Those at the Fermi level are averaged over about 0.1 eV, so beside a steep edge they take in its tail.", "The rest of the states lies in shells that aren't named, such as most elements' outer s, or in no orbital, as between the atoms. Most metals' empty p shells aren't projected on, so their neighbours' counts and shares take in part of that weight.", "The d shell of Sc is wide enough to take in part of the neighbours' states, so its weight in the filled states and at the Fermi level can be too high."], "values": {"filled_shells": {"Sc 3d": {"electrons_per_atom": 1.9, "centre_eV": -1.32, "lower_mark_eV": -4.8, "upper_mark_eV": -0.2}, "P 3p": {"electrons_per_atom": 4.1, "centre_eV": -3.78, "lower_mark_eV": -4.8, "upper_mark_eV": -2.4}}, "states_at_the_fermi_level_per_eV_per_atom": 0.53, "mean_states_per_eV_per_atom_in_ranges_from_the_fermi_level": {"−1.5 to 0 eV": 0.92, "−0.3 to 0 eV": 0.73, "0 to 0.3 eV": 0.97, "0 to 1.5 eV": 1.0}, "shares_at_the_fermi_level_percent": {"Sc 3d": 89, "P 3p": 1, "the rest": 10}, "states_at_the_fermi_level_per_eV_per_atom_of_its_element": {"Sc 3d": 0.63, "P 3p": 0.029}}, "structure": {"cell": {"a": 6.788, "b": 8.436, "c": 5.767}, "sites": [["Sc", "4c", 0.0268, 0.25, 0.1419], ["Sc", "8d", 0.1752, 0.0505, 0.6503], ["P", "4c", 0.3734, 0.25, 0.9279]], "relaxed_in": "r²SCAN", "starting_structure": "a calculated one from the Materials Project"}, "ground_state": {"method": "r²SCAN", "program": "our DFT code", "energy_above_hull_meV_per_atom": 0, "magnetic_order": "none"}, "notes_on_the_results": {"notes": ["Within 1.5 eV of the Fermi level the density of states, per eV and atom and averaged over about 0.1 eV, is highest (1.46) at −0.45 eV. It stays above half of that from −0.88 to −0.12 eV. Within 1.5 eV of the Fermi level it is lowest (0.41) at the lower end of that range."]}, "run_times": {"this_property": ["Our DFT code, r²SCAN single point with density of states (16 atoms, 180 k-points, 960-point k-mesh for the density of states): 35 s on 16 vCPUs (AMD EPYC)."]}}